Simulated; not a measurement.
{"material": "amorphous Ti₀.₇Si₀.₃O₁.₂₂N₀.₅₂ on GaN", "family": "amorphous insulators on GaN and silicon carbide", "design": {"channel": "GaN", "host": "Ti", "guest": "Si", "share": 0.3, "nitrogen": 0.3}, "what": "one periodic stack of amorphous Ti₀.₇Si₀.₃O₁.₂₂N₀.₅₂ and GaN(0001), with two interfaces", "formula": "Ga120Ti30H18N144O59Si13", "method": "Quenched from the melt with the learned potential PET-MAD, and partly relaxed in r²SCAN with the channel's inner planes held. The barriers use this stack's line-up, HSE06 edges for the channel, and dielectric-dependent PBE0 edges for the vibrating glass. The channel is two mirrored halves, whose backs are capped with hydrogen and face each other across a gap.", "check_against_measurements": {"summary": "Barriers for holes were compared with 18 photoemission values from three groups, mostly of simple oxides on GaN. A change of insulator within one group's values was 0.63 eV off, against 1.03 eV for predicting no change, but among the metal oxides alone it was hardly better than predicting no change. Barriers for electrons failed the same check (1.6 eV off, no better than no change), and oxynitrides, the interface's own dipole and the other properties are unchecked.", "properties": {"barrier for holes": {"bar": "missed, with an error in a change of 0.63 eV, where 0.5 was allowed and predicting no change gives 1.03", "least_change_taken_as_resolved": "0.65 eV"}}, "failed": {"barrier for electrons": "an error in a change of 1.63 eV, against a bar of 0.50 and 1.60 for predicting no change"}}, "known_limit": "Against 12 measured cases on GaN and SiC, ten of this method's conduction edges were within about 0.8 eV, as often high as low. MgO's was about 3 eV too low, and that of an oxide of Al and Ti 1.5 eV too high. So a change in the barrier for electrons between insulators was no better than predicting none.", "caveats": ["By our own rule, a cell is partly crystallised if its cations' strongest Bragg peak is over half a perfect crystal's. Glassy ones have 0.15 to 0.4 of it, and some lie between.", "The hybrid's gaps of these glasses can miss those of real films by about 2 eV either way. Silica's is 9.9 eV against a measured 8.9 (Afanas'ev and Stesmans, 2000), and MgO's barriers on GaN are 2.3 eV for holes and 0.1 for electrons, against a measured 1.2 and 2.8 (Supardan and colleagues, 2019)."], "against_photoemission": "This very pair wasn't compared. In the check's TiO₂ on GaN, the insulator's conduction edge over the channel's valence edge is 0.53 eV above one group's measured value, and the barrier for holes is 0.34 eV above one group's measured value. Nitrogen moves the valence edge, and this design may miss by another amount.", "quench_ps": 13.8, "partly_crystallised": false, "strongest_bragg_peak_of_the_cations": 0.243, "barriers_ev": {"electrons": 1.035, "holes": -0.284}, "r2scan_gap_at_one_k_point_ev": 1.628, "largest_force_left_ev_angstrom": 0.11, "structure_from_learned_potential": {"lattice_angstrom": [[9.567, 5.524, 0.0], [-9.567, 5.524, 0.0], [0.0, 0.0, 46.15]], "sites_fractional": [["Ga", 0.0012, 0.5018, 0.6058], ["Ga", 0.165, 0.8367, 0.6089], ["Ga", 0.9962, 0.999, 0.6058], ["Ga", 0.1647, 0.3292, 0.6066], ["Ga", 0.331, 0.6604, 0.6064], ["Ga", 0.3318, 0.1646, 0.6033], ["Ga", 0.4987, 0.4992, 0.6104], ["Ga", 0.6643, 0.8418, 0.6094], ["Ga", 0.491, 0.9894, 0.6058], ["Ga", 0.669, 0.3351, 0.6097], ["Ga", 0.8356, 0.6702, 0.6087], ["Ga", 0.8353, 0.1683, 0.6086], ["N", 0.1686, 0.6714, 0.5944], ["N", 0.3305, 0.9977, 0.5924], ["N", 0.1639, 0.1641, 0.5925], ["N", 0.3323, 0.494, 0.5941], ["N", 0.496, 0.8285, 0.5921], ["N", 0.5032, 0.3358, 0.5948], ["N", 0.6643, 0.6698, 0.5972], ["N", 0.8308, 0.0014, 0.5935], ["N", 0.6622, 0.1636, 0.5964], ["N", 0.8305, 0.4999, 0.5938], ["N", 0.9996, 0.8337, 0.5929], ["N", 0.0005, 0.3335, 0.5936], ["Ga", 0.1674, 0.6683, 0.5518], ["Ga", 0.3323, 0.9985, 0.5507], ["Ga", 0.1655, 0.166, 0.5506], ["Ga", 0.3337, 0.4991, 0.5516], ["Ga", 0.4999, 0.8327, 0.5508], ["Ga", 0.502, 0.3351, 0.5519], ["Ga", 0.6663, 0.6674, 0.553], ["Ga", 0.8322, 0.9998, 0.5516], ["Ga", 0.6665, 0.1669, 0.5524], ["Ga", 0.8327, 0.5003, 0.5517], ["Ga", 0.0001, 0.8331, 0.5513], ["Ga", 0.0001, 0.333, 0.5514], ["N", 0.0, 0.5, 0.5378], ["N", 0.1667, 0.8333, 0.5378], ["N", 0.0, 0.0, 0.5378], ["N", 0.1667, 0.3333, 0.5378], ["N", 0.3333, 0.6667, 0.5378], ["N", 0.3333, 0.1667, 0.5378], ["N", 0.5, 0.5, 0.5378], ["N", 0.6667, 0.8333, 0.5378], ["N", 0.5, 0.0, 0.5378], ["N", 0.6667, 0.3333, 0.5378], ["N", 0.8333, 0.6667, 0.5378], ["N", 0.8333, 0.1667, 0.5378], ["Ga", 0.0, 0.5, 0.4954], ["Ga", 0.1667, 0.8333, 0.4954], ["Ga", 0.0, 0.0, 0.4954], ["Ga", 0.1667, 0.3333, 0.4954], ["Ga", 0.3333, 0.6667, 0.4954], ["Ga", 0.3333, 0.1667, 0.4954], ["Ga", 0.5, 0.5, 0.4954], ["Ga", 0.6667, 0.8333, 0.4954], ["Ga", 0.5, 0.0, 0.4954], ["Ga", 0.6667, 0.3333, 0.4954], ["Ga", 0.8333, 0.6667, 0.4954], ["Ga", 0.8333, 0.1667, 0.4954], ["N", 0.1667, 0.6667, 0.4815], ["N", 0.3333, 1.0, 0.4815], ["N", 0.1667, 0.1667, 0.4815], ["N", 0.3333, 0.5, 0.4815], ["N", 0.5, 0.8333, 0.4815], ["N", 0.5, 0.3333, 0.4815], ["N", 0.6667, 0.6667, 0.4815], ["N", 0.8333, 1.0, 0.4815], ["N", 0.6667, 0.1667, 0.4815], ["N", 0.8333, 0.5, 0.4815], ["N", 0.0, 0.8333, 0.4815], ["N", 1.0, 0.3333, 0.4815], ["Ga", 0.1667, 0.6667, 0.4391], ["Ga", 0.3333, 1.0, 0.4391], ["Ga", 0.1667, 0.1667, 0.4391], ["Ga", 0.3333, 0.5, 0.4391], ["Ga", 0.5, 0.8333, 0.4391], ["Ga", 0.5, 0.3333, 0.4391], ["Ga", 0.6667, 0.6667, 0.4391], ["Ga", 0.8333, 1.0, 0.4391], ["Ga", 0.6667, 0.1667, 0.4391], ["Ga", 0.8333, 0.5, 0.4391], ["Ga", 0.0, 0.8333, 0.4391], ["Ga", 1.0, 0.3333, 0.4391], ["N", 0.0, 0.5, 0.4253], ["N", 0.1667, 0.8333, 0.4253], ["N", 0.0, 0.0, 0.4253], ["N", 0.1667, 0.3333, 0.4253], ["N", 0.3333, 0.6667, 0.4253], ["N", 0.3333, 0.1667, 0.4253], ["N", 0.5, 0.5, 0.4253], ["N", 0.6667, 0.8333, 0.4253], ["N", 0.5, 0.0, 0.4253], ["N", 0.6667, 0.3333, 0.4253], ["N", 0.8333, 0.6667, 0.4253], ["N", 0.8333, 0.1667, 0.4253], ["Ga", 0.0, 0.5, 0.3829], ["Ga", 0.1667, 0.8333, 0.3829], ["Ga", 0.0, 0.0, 0.3829], ["Ga", 0.1667, 0.3333, 0.3829], ["Ga", 0.3333, 0.6667, 0.3829], ["Ga", 0.3333, 0.1667, 0.3829], ["Ga", 0.5, 0.5, 0.3829], ["Ga", 0.6667, 0.8333, 0.3829], ["Ga", 0.5, 0.0, 0.3829], ["Ga", 0.6667, 0.3333, 0.3829], ["Ga", 0.8333, 0.6667, 0.3829], ["Ga", 0.8333, 0.1667, 0.3829], ["N", 0.1667, 0.6667, 0.369], ["N", 0.3333, 1.0, 0.369], ["N", 0.1667, 0.1667, 0.369], ["N", 0.3333, 0.5, 0.369], ["N", 0.5, 0.8333, 0.369], ["N", 0.5, 0.3333, 0.369], ["N", 0.6667, 0.6667, 0.369], ["N", 0.8333, 1.0, 0.369], ["N", 0.6667, 0.1667, 0.369], ["N", 0.8333, 0.5, 0.369], ["N", 0.0, 0.8333, 0.369], ["N", 1.0, 0.3333, 0.369], ["H", 0.3333, 1.0, 0.3469], ["H", 0.1667, 0.1667, 0.3469], ["H", 0.3333, 0.5, 0.3469], ["H", 0.5, 0.8333, 0.3469], ["H", 0.6667, 0.6667, 0.3469], ["H", 0.6667, 0.1667, 0.3469], ["H", 0.8333, 0.5, 0.3469], ["H", 0.0, 0.8333, 0.3469], ["H", 1.0, 0.3333, 0.3469], ["Ga", 0.9991, 0.5062, 0.9985], ["Ga", 0.1633, 0.8327, 0.0005], ["Ga", 0.0005, 0.0009, 0.0023], ["Ga", 0.1638, 0.3355, 0.0], ["Ga", 0.3328, 0.6717, 0.9989], ["Ga", 0.3306, 0.1689, 0.0007], ["Ga", 0.5002, 0.5009, 0.0011], ["Ga", 0.6684, 0.8374, 0.0001], ["Ga", 0.4958, 0.0027, 0.0044], ["Ga", 0.6608, 0.3313, 0.0011], ["Ga", 0.8295, 0.6699, 0.9994], ["Ga", 0.8281, 0.167, 0.0024], ["N", 0.1657, 0.6683, 0.0147], ["N", 0.3261, 0.0015, 0.015], ["N", 0.1652, 0.1709, 0.0142], ["N", 0.3319, 0.5025, 0.0128], ["N", 0.501, 0.8351, 0.0139], ["N", 0.4975, 0.3328, 0.0153], ["N", 0.6654, 0.6697, 0.014], ["N", 0.8343, 0.0033, 0.0146], ["N", 0.6633, 0.1694, 0.016], ["N", 0.8286, 0.5007, 0.0123], ["N", 0.9973, 0.8324, 0.0143], ["N", 0.9968, 0.3365, 0.0131], ["Ga", 0.1667, 0.6666, 0.0563], ["Ga", 0.3314, 0.0, 0.057], ["Ga", 0.1671, 0.1677, 0.0566], ["Ga", 0.3332, 0.5006, 0.0558], ["Ga", 0.5001, 0.8324, 0.0564], ["Ga", 0.4998, 0.333, 0.0569], ["Ga", 0.6671, 0.6671, 0.0563], ["Ga", 0.8333, 0.0, 0.0568], ["Ga", 0.6665, 0.1677, 0.0576], ["Ga", 0.8332, 0.5002, 0.0557], ["Ga", 0.9999, 0.8327, 0.0565], ["Ga", 0.0001, 0.3344, 0.056], ["N", 0.0, 0.5, 0.0701], ["N", 0.1667, 0.8333, 0.0701], ["N", 0.0, 0.0, 0.0701], ["N", 0.1667, 0.3333, 0.0701], ["N", 0.3333, 0.6667, 0.0701], ["N", 0.3333, 0.1667, 0.0701], ["N", 0.5, 0.5, 0.0701], ["N", 0.6667, 0.8333, 0.0701], ["N", 0.5, 0.0, 0.0701], ["N", 0.6667, 0.3333, 0.0701], ["N", 0.8333, 0.6667, 0.0701], ["N", 0.8333, 0.1667, 0.0701], ["Ga", 0.0, 0.5, 0.1126], ["Ga", 0.1667, 0.8333, 0.1126], ["Ga", 0.0, 0.0, 0.1126], ["Ga", 0.1667, 0.3333, 0.1126], ["Ga", 0.3333, 0.6667, 0.1126], ["Ga", 0.3333, 0.1667, 0.1126], ["Ga", 0.5, 0.5, 0.1126], ["Ga", 0.6667, 0.8333, 0.1126], ["Ga", 0.5, 0.0, 0.1126], ["Ga", 0.6667, 0.3333, 0.1126], ["Ga", 0.8333, 0.6667, 0.1126], ["Ga", 0.8333, 0.1667, 0.1126], ["N", 0.1667, 0.6667, 0.1264], ["N", 0.3333, 1.0, 0.1264], ["N", 0.1667, 0.1667, 0.1264], ["N", 0.3333, 0.5, 0.1264], ["N", 0.5, 0.8333, 0.1264], ["N", 0.5, 0.3333, 0.1264], ["N", 0.6667, 0.6667, 0.1264], ["N", 0.8333, 1.0, 0.1264], ["N", 0.6667, 0.1667, 0.1264], ["N", 0.8333, 0.5, 0.1264], ["N", 0.0, 0.8333, 0.1264], ["N", 1.0, 0.3333, 0.1264], ["Ga", 0.1667, 0.6667, 0.1688], ["Ga", 0.3333, 1.0, 0.1688], ["Ga", 0.1667, 0.1667, 0.1688], ["Ga", 0.3333, 0.5, 0.1688], ["Ga", 0.5, 0.8333, 0.1688], ["Ga", 0.5, 0.3333, 0.1688], ["Ga", 0.6667, 0.6667, 0.1688], ["Ga", 0.8333, 1.0, 0.1688], ["Ga", 0.6667, 0.1667, 0.1688], ["Ga", 0.8333, 0.5, 0.1688], ["Ga", 0.0, 0.8333, 0.1688], ["Ga", 1.0, 0.3333, 0.1688], ["N", 0.0, 0.5, 0.1827], ["N", 0.1667, 0.8333, 0.1827], ["N", 0.0, 0.0, 0.1827], ["N", 0.1667, 0.3333, 0.1827], ["N", 0.3333, 0.6667, 0.1827], ["N", 0.3333, 0.1667, 0.1827], ["N", 0.5, 0.5, 0.1827], ["N", 0.6667, 0.8333, 0.1827], ["N", 0.5, 0.0, 0.1827], ["N", 0.6667, 0.3333, 0.1827], ["N", 0.8333, 0.6667, 0.1827], ["N", 0.8333, 0.1667, 0.1827], ["Ga", 0.0, 0.5, 0.2251], ["Ga", 0.1667, 0.8333, 0.2251], ["Ga", 0.0, 0.0, 0.2251], ["Ga", 0.1667, 0.3333, 0.2251], ["Ga", 0.3333, 0.6667, 0.2251], ["Ga", 0.3333, 0.1667, 0.2251], ["Ga", 0.5, 0.5, 0.2251], ["Ga", 0.6667, 0.8333, 0.2251], ["Ga", 0.5, 0.0, 0.2251], ["Ga", 0.6667, 0.3333, 0.2251], ["Ga", 0.8333, 0.6667, 0.2251], ["Ga", 0.8333, 0.1667, 0.2251], ["N", 0.1667, 0.6667, 0.239], ["N", 0.3333, 1.0, 0.239], ["N", 0.1667, 0.1667, 0.239], ["N", 0.3333, 0.5, 0.239], ["N", 0.5, 0.8333, 0.239], ["N", 0.5, 0.3333, 0.239], ["N", 0.6667, 0.6667, 0.239], ["N", 0.8333, 1.0, 0.239], ["N", 0.6667, 0.1667, 0.239], ["N", 0.8333, 0.5, 0.239], ["N", 0.0, 0.8333, 0.239], ["N", 1.0, 0.3333, 0.239], ["H", 0.3333, 1.0, 0.2611], ["H", 0.1667, 0.1667, 0.2611], ["H", 0.3333, 0.5, 0.2611], ["H", 0.5, 0.8333, 0.2611], ["H", 0.6667, 0.6667, 0.2611], ["H", 0.6667, 0.1667, 0.2611], ["H", 0.8333, 0.5, 0.2611], ["H", 0.0, 0.8333, 0.2611], ["H", 1.0, 0.3333, 0.2611], ["Ti", 0.5688, 0.1987, 0.8399], ["N", 0.1634, 0.7875, 0.817], ["Ti", 0.8236, 0.3752, 0.8859], ["O", 0.7723, 0.9675, 0.7983], ["Si", 0.4583, 0.8094, 0.6581], ["N", 0.4332, 0.7538, 0.8818], ["O", 0.5664, 0.1034, 0.6734], ["Si", 0.3874, 0.7054, 0.72], ["O", 0.7023, 0.9806, 0.8651], ["O", 0.1454, 0.0556, 0.7436], ["O", 0.2894, 0.1476, 0.7943], ["O", 0.7942, 0.4718, 0.7692], ["Ti", 0.3352, 0.8535, 0.9438], ["Ti", 0.6431, 0.1376, 0.9414], ["Ti", 0.6365, 0.9558, 0.8203], ["Ti", 0.1871, 0.1347, 0.8671], ["Ti", 0.097, 0.6132, 0.8321], ["O", 0.369, 0.2653, 0.8546], ["Si", 0.7629, 0.4917, 0.8027], ["O", 0.9914, 0.0712, 0.8657], ["O", 0.4731, 0.0226, 0.8607], ["O", 0.4988, 0.3458, 0.9146], ["Ti", 0.8855, 0.3056, 0.8252], ["N", 0.0023, 0.4233, 0.7452], ["O", 0.1715, 0.83, 0.9599], ["O", 0.3587, 0.3978, 0.6997], ["O", 0.4649, 0.8911, 0.8031], ["Ti", 0.5909, 0.5954, 0.8245], ["O", 0.3394, 0.2085, 0.961], ["N", 0.9891, 0.8747, 0.6973], ["O", 0.8541, 0.7014, 0.9587], ["O", 0.2184, 0.5569, 0.8479], ["Si", 0.0678, 0.4768, 0.7105], ["O", 0.2531, 0.9206, 0.7672], ["Ti", 0.8332, 0.8384, 0.7876], ["O", 0.1571, 0.1449, 0.6906], ["N", 0.7651, 0.8186, 0.8994], ["N", 0.6008, 0.7636, 0.8317], ["Ti", 0.8387, 0.4302, 0.7351], ["O", 0.7697, 0.2227, 0.9097], ["Si", 0.1402, 0.0111, 0.7101], ["N", 0.6294, 0.8975, 0.6469], ["O", 0.9133, 0.7803, 0.8444], ["Si", 0.4426, 0.9145, 0.8873], ["O", 0.3933, 0.9044, 0.6434], ["O", 0.7003, 0.2659, 0.7192], ["N", 0.4855, 0.6255, 0.7248], ["O", 0.529, 0.4822, 0.9628], ["O", 0.6548, 0.3211, 0.8697], ["O", 0.4748, 0.0094, 0.9647], ["Ti", 0.7115, 0.0515, 0.6711], ["Ti", 0.318, 0.2898, 0.6676], ["O", 0.7101, 0.8515, 0.961], ["Ti", 0.9644, 0.6585, 0.9364], ["O", 0.768, 0.1417, 0.9641], ["O", 0.2308, 0.592, 0.7083], ["N", 0.861, 0.175, 0.6494], ["Si", 0.068, 0.861, 0.8272], ["Ti", 0.3742, 0.4457, 0.7387], ["N", 0.156, 0.955, 0.86], ["O", 0.4692, 0.3719, 0.7558], ["N", 0.3208, 0.6825, 0.9577], ["N", 0.6967, 0.1626, 0.8228], ["Ti", 0.0063, 0.1856, 0.673], ["Si", 0.9971, 0.8542, 0.6603], ["Ti", 0.8192, 0.8639, 0.7111], ["O", 0.0157, 0.3216, 0.7987], ["O", 0.0485, 0.3374, 0.6937], ["Ti", 0.3598, 0.0306, 0.6688], ["O", 0.4782, 0.4609, 0.6512], ["Ti", 0.8595, 0.1233, 0.8845], ["N", 0.8912, 0.4812, 0.8239], ["Si", 0.2894, 0.5862, 0.8793], ["Si", 0.1048, 0.4382, 0.7742], ["O", 0.1467, 0.3356, 0.9581], ["Ti", 0.4342, 0.3284, 0.7939], ["Ti", 0.9279, 0.8724, 0.878], ["O", 0.4548, 0.8219, 0.6934], ["O", 0.6601, 0.4785, 0.6991], ["Ti", 0.8812, 0.5319, 0.6642], ["N", 0.5963, 0.356, 0.8131], ["N", 0.8794, 0.6905, 0.6488], ["O", 0.8627, 0.5196, 0.91], ["O", 0.023, 0.004, 0.962], ["N", 0.0181, 0.5358, 0.9578], ["N", 0.926, 0.2968, 0.8656], ["N", 0.2895, 0.8749, 0.9044], ["Ti", 0.4608, 0.4076, 0.8812], ["O", 0.7074, 0.3678, 0.6508], ["O", 0.3439, 0.4742, 0.8869], ["Ti", 0.8448, 0.8797, 0.9371], ["O", 0.5439, 0.9793, 0.9162], ["O", 0.5977, 0.5737, 0.866], ["O", 0.3691, 0.655, 0.6455], ["O", 0.4214, 0.4742, 0.8082], ["O", 0.4311, 0.2182, 0.6898], ["O", 0.1723, 0.5439, 0.9052], ["Ti", 0.5584, 0.5604, 0.6892], ["Ti", 0.6124, 0.7769, 0.8717], ["N", 0.0359, 0.9299, 0.7971], ["N", 0.9503, 0.5309, 0.7015], ["O", 0.0083, 0.5121, 0.645], ["O", 0.615, 0.292, 0.9593], ["O", 0.8426, 0.0425, 0.6972], ["N", 0.9301, 0.0866, 0.9209], ["O", 0.2041, 0.1693, 0.9048], ["O", 0.9782, 0.9814, 0.6459], ["O", 0.2614, 0.9716, 0.7017], ["O", 0.1718, 0.2931, 0.6466], ["Si", 0.1802, 0.0122, 0.7752], ["O", 0.1544, 0.8826, 0.649], ["Ti", 0.6154, 0.2902, 0.6881], ["Ti", 0.1654, 0.5163, 0.9437], ["Ti", 0.2992, 0.7995, 0.784], ["O", 0.6874, 0.7382, 0.6851], ["O", 0.2261, 0.4126, 0.7607], ["O", 0.1726, 0.5912, 0.7903], ["Ti", 0.1001, 0.161, 0.9378], ["Si", 0.1426, 0.8296, 0.8859], ["N", 0.7486, 0.6402, 0.8021], ["Si", 0.4914, 0.3338, 0.9492], ["N", 0.0112, 0.8169, 0.9083], ["N", 0.8114, 0.8315, 0.7492], ["O", 0.3698, 0.7699, 0.7496], ["O", 0.3357, 0.1528, 0.6435], ["O", 0.086, 0.6818, 0.8691]]}, "structure_after_r2scan": {"lattice_angstrom": [[9.567, 5.524, 0.0], [-9.567, 5.524, 0.0], [0.0, 0.0, 46.15]], "sites_fractional": [["Ga", 0.0039, 0.5012, 0.606], ["Ga", 0.1683, 0.8373, 0.609], ["Ga", 0.9985, 0.9982, 0.6061], ["Ga", 0.1671, 0.3284, 0.6073], ["Ga", 0.3335, 0.6606, 0.6065], ["Ga", 0.3343, 0.1643, 0.6035], ["Ga", 0.5007, 0.4989, 0.6104], ["Ga", 0.6666, 0.8411, 0.6095], ["Ga", 0.4936, 0.9892, 0.606], ["Ga", 0.6715, 0.335, 0.6099], ["Ga", 0.8394, 0.6699, 0.609], ["Ga", 0.8375, 0.1671, 0.6089], ["N", 0.1709, 0.6714, 0.5944], ["N", 0.3332, 0.9976, 0.5923], ["N", 0.1662, 0.1635, 0.5927], ["N", 0.334, 0.4936, 0.5941], ["N", 0.4983, 0.8283, 0.592], ["N", 0.5057, 0.3359, 0.5947], ["N", 0.6672, 0.6693, 0.5971], ["N", 0.8331, 0.0007, 0.5934], ["N", 0.6649, 0.1635, 0.5964], ["N", 0.8333, 0.4995, 0.5939], ["N", 0.0026, 0.8339, 0.5928], ["N", 0.0031, 0.3328, 0.5937], ["Ga", 0.1677, 0.6685, 0.552], ["Ga", 0.3326, 0.9985, 0.5508], ["Ga", 0.1657, 0.1661, 0.5509], ["Ga", 0.3337, 0.4989, 0.5519], ["Ga", 0.5002, 0.8326, 0.5509], ["Ga", 0.5023, 0.3352, 0.5521], ["Ga", 0.6667, 0.6675, 0.5533], ["Ga", 0.8326, 0.9998, 0.5517], ["Ga", 0.6666, 0.1668, 0.5526], ["Ga", 0.8328, 0.5003, 0.5519], ["Ga", 0.0004, 0.8332, 0.5515], ["Ga", 0.0004, 0.3329, 0.5516], ["N", 0.0, 0.5, 0.5378], ["N", 0.1667, 0.8333, 0.5378], ["N", 0.0, 0.0, 0.5378], ["N", 0.1667, 0.3333, 0.5378], ["N", 0.3333, 0.6667, 0.5378], ["N", 0.3333, 0.1667, 0.5378], ["N", 0.5, 0.5, 0.5378], ["N", 0.6667, 0.8333, 0.5378], ["N", 0.5, 0.0, 0.5378], ["N", 0.6667, 0.3333, 0.5378], ["N", 0.8333, 0.6667, 0.5378], ["N", 0.8333, 0.1667, 0.5378], ["Ga", 0.0, 0.5, 0.4954], ["Ga", 0.1667, 0.8333, 0.4954], ["Ga", 0.0, 0.0, 0.4954], ["Ga", 0.1667, 0.3333, 0.4954], ["Ga", 0.3333, 0.6667, 0.4954], ["Ga", 0.3333, 0.1667, 0.4954], ["Ga", 0.5, 0.5, 0.4954], ["Ga", 0.6667, 0.8333, 0.4954], ["Ga", 0.5, 0.0, 0.4954], ["Ga", 0.6667, 0.3333, 0.4954], ["Ga", 0.8333, 0.6667, 0.4954], ["Ga", 0.8333, 0.1667, 0.4954], ["N", 0.1667, 0.6667, 0.4815], ["N", 0.3333, 1.0, 0.4815], ["N", 0.1667, 0.1667, 0.4815], ["N", 0.3333, 0.5, 0.4815], ["N", 0.5, 0.8333, 0.4815], ["N", 0.5, 0.3333, 0.4815], ["N", 0.6667, 0.6667, 0.4815], ["N", 0.8333, 1.0, 0.4815], ["N", 0.6667, 0.1667, 0.4815], ["N", 0.8333, 0.5, 0.4815], ["N", 0.0, 0.8333, 0.4815], ["N", 1.0, 0.3333, 0.4815], ["Ga", 0.1667, 0.6667, 0.4391], ["Ga", 0.3333, 1.0, 0.4391], ["Ga", 0.1667, 0.1667, 0.4391], ["Ga", 0.3333, 0.5, 0.4391], ["Ga", 0.5, 0.8333, 0.4391], ["Ga", 0.5, 0.3333, 0.4391], ["Ga", 0.6667, 0.6667, 0.4391], ["Ga", 0.8333, 1.0, 0.4391], ["Ga", 0.6667, 0.1667, 0.4391], ["Ga", 0.8333, 0.5, 0.4391], ["Ga", 0.0, 0.8333, 0.4391], ["Ga", 1.0, 0.3333, 0.4391], ["N", 0.0, 0.5, 0.4253], ["N", 0.1667, 0.8333, 0.4253], ["N", 0.0, 0.0, 0.4253], ["N", 0.1667, 0.3333, 0.4253], ["N", 0.3333, 0.6667, 0.4253], ["N", 0.3333, 0.1667, 0.4253], ["N", 0.5, 0.5, 0.4253], ["N", 0.6667, 0.8333, 0.4253], ["N", 0.5, 0.0, 0.4253], ["N", 0.6667, 0.3333, 0.4253], ["N", 0.8333, 0.6667, 0.4253], ["N", 0.8333, 0.1667, 0.4253], ["Ga", 0.0, 0.5, 0.3829], ["Ga", 0.1667, 0.8333, 0.3829], ["Ga", 0.0, 0.0, 0.3829], ["Ga", 0.1667, 0.3333, 0.3829], ["Ga", 0.3333, 0.6667, 0.3829], ["Ga", 0.3333, 0.1667, 0.3829], ["Ga", 0.5, 0.5, 0.3829], ["Ga", 0.6667, 0.8333, 0.3829], ["Ga", 0.5, 0.0, 0.3829], ["Ga", 0.6667, 0.3333, 0.3829], ["Ga", 0.8333, 0.6667, 0.3829], ["Ga", 0.8333, 0.1667, 0.3829], ["N", 0.1667, 0.6667, 0.369], ["N", 0.3333, 1.0, 0.369], ["N", 0.1667, 0.1667, 0.369], ["N", 0.3333, 0.5, 0.369], ["N", 0.5, 0.8333, 0.369], ["N", 0.5, 0.3333, 0.369], ["N", 0.6667, 0.6667, 0.369], ["N", 0.8333, 1.0, 0.369], ["N", 0.6667, 0.1667, 0.369], ["N", 0.8333, 0.5, 0.369], ["N", 0.0, 0.8333, 0.369], ["N", 1.0, 0.3333, 0.369], ["H", 0.3333, 1.0, 0.3469], ["H", 0.1667, 0.1667, 0.3469], ["H", 0.3333, 0.5, 0.3469], ["H", 0.5, 0.8333, 0.3469], ["H", 0.6667, 0.6667, 0.3469], ["H", 0.6667, 0.1667, 0.3469], ["H", 0.8333, 0.5, 0.3469], ["H", 0.0, 0.8333, 0.3469], ["H", 1.0, 0.3333, 0.3469], ["Ga", 0.0009, 0.5057, 0.9981], ["Ga", 0.1639, 0.8314, 0.0001], ["Ga", 0.0014, 0.9995, 0.002], ["Ga", 0.165, 0.3346, 0.9999], ["Ga", 0.3337, 0.6709, 0.9988], ["Ga", 0.3321, 0.1688, 0.0005], ["Ga", 0.5015, 0.5003, 0.0004], ["Ga", 0.6698, 0.8369, 0.9995], ["Ga", 0.497, 0.0019, 0.0037], ["Ga", 0.6618, 0.3303, 0.0007], ["Ga", 0.8303, 0.6687, 0.999], ["Ga", 0.8288, 0.1658, 0.0018], ["N", 0.1669, 0.6679, 0.0148], ["N", 0.3271, 0.0008, 0.0146], ["N", 0.1662, 0.17, 0.0141], ["N", 0.3333, 0.5017, 0.0128], ["N", 0.5025, 0.8349, 0.0138], ["N", 0.499, 0.3326, 0.0153], ["N", 0.6664, 0.669, 0.0138], ["N", 0.8357, 0.0025, 0.0145], ["N", 0.6642, 0.1686, 0.0158], ["N", 0.83, 0.5, 0.0122], ["N", 0.9982, 0.8313, 0.0143], ["N", 0.9977, 0.3355, 0.013], ["Ga", 0.1668, 0.6668, 0.0562], ["Ga", 0.3315, 1.0, 0.0566], ["Ga", 0.1671, 0.1676, 0.0564], ["Ga", 0.3334, 0.5005, 0.0556], ["Ga", 0.5002, 0.8325, 0.0562], ["Ga", 0.5, 0.3331, 0.0567], ["Ga", 0.667, 0.6671, 0.056], ["Ga", 0.8334, 0.0, 0.0565], ["Ga", 0.6665, 0.1675, 0.0573], ["Ga", 0.8333, 0.5002, 0.0554], ["Ga", 1.0, 0.8325, 0.0563], ["Ga", 0.0, 0.3344, 0.0558], ["N", 0.0, 0.5, 0.0701], ["N", 0.1667, 0.8333, 0.0701], ["N", 0.0, 0.0, 0.0701], ["N", 0.1667, 0.3333, 0.0701], ["N", 0.3333, 0.6667, 0.0701], ["N", 0.3333, 0.1667, 0.0701], ["N", 0.5, 0.5, 0.0701], ["N", 0.6667, 0.8333, 0.0701], ["N", 0.5, 0.0, 0.0701], ["N", 0.6667, 0.3333, 0.0701], ["N", 0.8333, 0.6667, 0.0701], ["N", 0.8333, 0.1667, 0.0701], ["Ga", 0.0, 0.5, 0.1126], ["Ga", 0.1667, 0.8333, 0.1126], ["Ga", 0.0, 0.0, 0.1126], ["Ga", 0.1667, 0.3333, 0.1126], ["Ga", 0.3333, 0.6667, 0.1126], ["Ga", 0.3333, 0.1667, 0.1126], ["Ga", 0.5, 0.5, 0.1126], ["Ga", 0.6667, 0.8333, 0.1126], ["Ga", 0.5, 0.0, 0.1126], ["Ga", 0.6667, 0.3333, 0.1126], ["Ga", 0.8333, 0.6667, 0.1126], ["Ga", 0.8333, 0.1667, 0.1126], ["N", 0.1667, 0.6667, 0.1264], ["N", 0.3333, 1.0, 0.1264], ["N", 0.1667, 0.1667, 0.1264], ["N", 0.3333, 0.5, 0.1264], ["N", 0.5, 0.8333, 0.1264], ["N", 0.5, 0.3333, 0.1264], ["N", 0.6667, 0.6667, 0.1264], ["N", 0.8333, 1.0, 0.1264], ["N", 0.6667, 0.1667, 0.1264], ["N", 0.8333, 0.5, 0.1264], ["N", 0.0, 0.8333, 0.1264], ["N", 1.0, 0.3333, 0.1264], ["Ga", 0.1667, 0.6667, 0.1688], ["Ga", 0.3333, 1.0, 0.1688], ["Ga", 0.1667, 0.1667, 0.1688], ["Ga", 0.3333, 0.5, 0.1688], ["Ga", 0.5, 0.8333, 0.1688], ["Ga", 0.5, 0.3333, 0.1688], ["Ga", 0.6667, 0.6667, 0.1688], ["Ga", 0.8333, 1.0, 0.1688], ["Ga", 0.6667, 0.1667, 0.1688], ["Ga", 0.8333, 0.5, 0.1688], ["Ga", 0.0, 0.8333, 0.1688], ["Ga", 1.0, 0.3333, 0.1688], ["N", 0.0, 0.5, 0.1827], ["N", 0.1667, 0.8333, 0.1827], ["N", 0.0, 0.0, 0.1827], ["N", 0.1667, 0.3333, 0.1827], ["N", 0.3333, 0.6667, 0.1827], ["N", 0.3333, 0.1667, 0.1827], ["N", 0.5, 0.5, 0.1827], ["N", 0.6667, 0.8333, 0.1827], ["N", 0.5, 0.0, 0.1827], ["N", 0.6667, 0.3333, 0.1827], ["N", 0.8333, 0.6667, 0.1827], ["N", 0.8333, 0.1667, 0.1827], ["Ga", 0.0, 0.5, 0.2251], ["Ga", 0.1667, 0.8333, 0.2251], ["Ga", 0.0, 0.0, 0.2251], ["Ga", 0.1667, 0.3333, 0.2251], ["Ga", 0.3333, 0.6667, 0.2251], ["Ga", 0.3333, 0.1667, 0.2251], ["Ga", 0.5, 0.5, 0.2251], ["Ga", 0.6667, 0.8333, 0.2251], ["Ga", 0.5, 0.0, 0.2251], ["Ga", 0.6667, 0.3333, 0.2251], ["Ga", 0.8333, 0.6667, 0.2251], ["Ga", 0.8333, 0.1667, 0.2251], ["N", 0.1667, 0.6667, 0.239], ["N", 0.3333, 1.0, 0.239], ["N", 0.1667, 0.1667, 0.239], ["N", 0.3333, 0.5, 0.239], ["N", 0.5, 0.8333, 0.239], ["N", 0.5, 0.3333, 0.239], ["N", 0.6667, 0.6667, 0.239], ["N", 0.8333, 1.0, 0.239], ["N", 0.6667, 0.1667, 0.239], ["N", 0.8333, 0.5, 0.239], ["N", 0.0, 0.8333, 0.239], ["N", 1.0, 0.3333, 0.239], ["H", 0.3333, 1.0, 0.2611], ["H", 0.1667, 0.1667, 0.2611], ["H", 0.3333, 0.5, 0.2611], ["H", 0.5, 0.8333, 0.2611], ["H", 0.6667, 0.6667, 0.2611], ["H", 0.6667, 0.1667, 0.2611], ["H", 0.8333, 0.5, 0.2611], ["H", 0.0, 0.8333, 0.2611], ["H", 1.0, 0.3333, 0.2611], ["Ti", 0.5753, 0.1925, 0.8398], ["N", 0.1628, 0.7792, 0.8162], ["Ti", 0.8292, 0.3716, 0.8858], ["O", 0.778, 0.9683, 0.7951], ["Si", 0.4627, 0.8095, 0.6581], ["N", 0.4367, 0.7514, 0.8809], ["O", 0.5731, 0.1028, 0.6728], ["Si", 0.391, 0.7035, 0.7197], ["O", 0.705, 0.9778, 0.8639], ["O", 0.1501, 0.0535, 0.7437], ["O", 0.2923, 0.1499, 0.7944], ["O", 0.8003, 0.4647, 0.7695], ["Ti", 0.3362, 0.8503, 0.9438], ["Ti", 0.6453, 0.1346, 0.9407], ["Ti", 0.6437, 0.9502, 0.8182], ["Ti", 0.189, 0.1298, 0.8674], ["Ti", 0.1011, 0.6068, 0.8321], ["O", 0.3691, 0.2653, 0.8554], ["Si", 0.7681, 0.4863, 0.8029], ["O", 0.9932, 0.0645, 0.8658], ["O", 0.4744, 0.0202, 0.8609], ["O", 0.5031, 0.341, 0.9143], ["Ti", 0.8901, 0.2985, 0.8252], ["N", 0.0142, 0.4231, 0.7451], ["O", 0.1718, 0.8245, 0.9597], ["O", 0.3695, 0.3957, 0.7003], ["O", 0.469, 0.8875, 0.8025], ["Ti", 0.5981, 0.5924, 0.8245], ["O", 0.3418, 0.2067, 0.9608], ["N", 0.9974, 0.8726, 0.6973], ["O", 0.8542, 0.6967, 0.9587], ["O", 0.2209, 0.5487, 0.8481], ["Si", 0.0753, 0.4726, 0.7103], ["O", 0.2627, 0.9249, 0.7681], ["Ti", 0.8361, 0.8342, 0.7875], ["O", 0.1648, 0.1405, 0.6902], ["N", 0.7689, 0.8196, 0.8994], ["N", 0.6146, 0.7645, 0.8308], ["Ti", 0.8474, 0.4231, 0.7358], ["O", 0.7721, 0.2176, 0.9095], ["Si", 0.1476, 0.008, 0.7105], ["N", 0.6338, 0.8961, 0.6469], ["O", 0.9159, 0.7752, 0.8441], ["Si", 0.4453, 0.9111, 0.8872], ["O", 0.3985, 0.9049, 0.6431], ["O", 0.7088, 0.2615, 0.7191], ["N", 0.4916, 0.6267, 0.7245], ["O", 0.5301, 0.4797, 0.9624], ["O", 0.6627, 0.3172, 0.8692], ["O", 0.4759, 0.0054, 0.9642], ["Ti", 0.7182, 0.0502, 0.6715], ["Ti", 0.3262, 0.2883, 0.6681], ["O", 0.7127, 0.8513, 0.9607], ["Ti", 0.9643, 0.6543, 0.9363], ["O", 0.7694, 0.1385, 0.9639], ["O", 0.237, 0.5893, 0.7069], ["N", 0.8666, 0.1717, 0.6495], ["Si", 0.0713, 0.8561, 0.827], ["Ti", 0.3846, 0.4482, 0.7394], ["N", 0.1583, 0.9493, 0.8599], ["O", 0.4842, 0.3766, 0.7554], ["N", 0.3232, 0.6801, 0.9577], ["N", 0.7015, 0.1577, 0.8219], ["Ti", 0.0131, 0.1805, 0.6732], ["Si", 0.0037, 0.8544, 0.6605], ["Ti", 0.8273, 0.8609, 0.7113], ["O", 0.0216, 0.3163, 0.7987], ["O", 0.0546, 0.3318, 0.6939], ["Ti", 0.3661, 0.0304, 0.669], ["O", 0.4832, 0.462, 0.651], ["Ti", 0.8612, 0.117, 0.8847], ["N", 0.895, 0.4731, 0.824], ["Si", 0.2932, 0.5843, 0.8794], ["Si", 0.113, 0.435, 0.7747], ["O", 0.1517, 0.3351, 0.9583], ["Ti", 0.4423, 0.3283, 0.7932], ["Ti", 0.9303, 0.8664, 0.8776], ["O", 0.4588, 0.8217, 0.6932], ["O", 0.6676, 0.4771, 0.6979], ["Ti", 0.8869, 0.5295, 0.6643], ["N", 0.6012, 0.3531, 0.8133], ["N", 0.8885, 0.6904, 0.6487], ["O", 0.8649, 0.5163, 0.91], ["O", 0.0266, 0.0001, 0.962], ["N", 0.0207, 0.5316, 0.9574], ["N", 0.9299, 0.2898, 0.8658], ["N", 0.2916, 0.869, 0.9044], ["Ti", 0.4626, 0.4069, 0.8815], ["O", 0.7136, 0.3671, 0.6505], ["O", 0.3446, 0.4713, 0.8881], ["Ti", 0.8481, 0.8799, 0.937], ["O", 0.5478, 0.9761, 0.9158], ["O", 0.5999, 0.5716, 0.8659], ["O", 0.3713, 0.6556, 0.6454], ["O", 0.4299, 0.4746, 0.8074], ["O", 0.438, 0.216, 0.69], ["O", 0.177, 0.5466, 0.9054], ["Ti", 0.565, 0.5584, 0.6892], ["Ti", 0.6182, 0.7785, 0.8712], ["N", 0.0395, 0.9269, 0.7972], ["N", 0.9534, 0.5216, 0.7014], ["O", 0.0121, 0.508, 0.645], ["O", 0.6165, 0.2893, 0.9594], ["O", 0.8497, 0.039, 0.6968], ["N", 0.9377, 0.0873, 0.9212], ["O", 0.2065, 0.1609, 0.9052], ["O", 0.9823, 0.9805, 0.646], ["O", 0.2691, 0.9691, 0.702], ["O", 0.1773, 0.2891, 0.6467], ["Si", 0.1848, 0.0123, 0.7756], ["O", 0.1615, 0.8865, 0.6487], ["Ti", 0.6235, 0.2878, 0.6883], ["Ti", 0.1686, 0.5129, 0.9435], ["Ti", 0.3023, 0.797, 0.7839], ["O", 0.6954, 0.7364, 0.6853], ["O", 0.2344, 0.4092, 0.7611], ["O", 0.1805, 0.5876, 0.7908], ["Ti", 0.1062, 0.1578, 0.9383], ["Si", 0.145, 0.8241, 0.8857], ["N", 0.7544, 0.635, 0.8015], ["Si", 0.494, 0.3312, 0.9489], ["N", 0.0138, 0.8113, 0.9081], ["N", 0.8211, 0.8254, 0.7489], ["O", 0.3685, 0.7654, 0.749], ["O", 0.3476, 0.1558, 0.6432], ["O", 0.0888, 0.6771, 0.8686]]}, "definitions": "The barrier for holes is the channel's valence edge less the insulator's, and that for electrons is the insulator's conduction edge less the channel's. By our own rule, the glass's valence edge passes over one filled level for every 20 anions, which in oxides usually puts it 0.2 to 0.7 eV under the highest, and with nitrogen can put it further. Its conduction edge passes over up to as many empty levels that are spread over fewer than ten atoms.", "run_times": ["r²SCAN and HSE06 on the channel's crystal (4 atoms): 11 s on 16 vCPUs (Intel Xeon).", "melt, quench and vibrations of the glass with PET-MAD, 6 runs (110 atoms): 1,357 to 1,511 s each on 4 vCPUs (Intel Xeon).", "r²SCAN relaxation of the glass in the DFT code, 6 runs (110 atoms): 198 to 431 s each on 16 vCPUs (AMD EPYC, Intel Xeon).", "levels of the glass in the DFT code, once with HSE06 and twice with dielectric-dependent PBE0, 6 runs (110 atoms): 346 to 658 s each on 16 vCPUs (AMD EPYC, Intel Xeon).", "melt and quench of the insulator on the channel with PET-MAD, 10 runs (294 atoms): 707 to 3,909 s each on 16 vCPUs (AMD EPYC, Intel Xeon).", "r²SCAN relaxation of the stack in the DFT code, 10 runs (384 atoms): 303 to 1,377 s each on 16 vCPUs (AMD EPYC, Intel Xeon)."]}